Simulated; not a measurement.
{"formula": "MgNiIr", "space_group": "Imma", "property": "surface energy and work function", "of": {"face": "(0 1 1)", "terminations": ["Ni2Ir, with Mg at 1.56 Å beneath it as cut", "Mg, with Ir at 0.51 Å beneath it as cut"]}, "method": {"name": "r²SCAN on a slab", "program": "dft", "known_error": "In our r²SCAN tests on four faces of Fe and Ni, work functions were 0.25 to 1.0 eV too low, and Fe's mean surface energy matched measurement; other magnets' are untested."}, "notes": ["The slab was started in the crystal's magnetic order, and no other was tried at the face.", "The surface stress is rough: in our test on one face of a metal, it went from 0.8 to 1.9 N/m with the mesh and the thickness.", "The cut breaks 28.7 Mg–Ni (2.92 to 2.96 Å), 14.3 Mg–Ir (2.86 to 2.94 Å), 9.6 Ni–Ir (2.49 Å), 4.8 Ir–Ir (2.56 Å) and 4.8 Mg–Mg (3.12 Å) bonds per nm², for the two new faces together.", "The slab's two sides differ, so its energy and stress are their means, and any pair of numbers is in the order of the terminations.", "The slab is bare and stoichiometric. A learned potential (PET-OMat) chose its cut and starting positions, from which r²SCAN relaxed it, with its middle held. A reconstruction may have been missed, and no other thickness was tried.", "The values leave out spin–orbit coupling."], "caution": "The crystal's structure or ground state is in some doubt; see the notes after the results.", "structure": {"cell": {"a": 4.794, "b": 5.112, "c": 7.076}, "sites": [["Mg", "4e", 0, 0.25, 0.6261], ["Ni", "4c", 0.25, 0.25, 0.25], ["Ir", "4a", 0, 0, 0]], "relaxed_in": "r²SCAN", "starting_structure": "a calculated one from the Alexandria database", "slab": {"atoms": 18, "thickness_A": 12.4, "surface_cell": {"a": 4.79, "b": 4.98, "gamma": 61.2}}}, "values": {"mean_surface_energy_J_per_m2": 2.01, "work_function_eV": [5.17, 4.17], "mean_tensile_surface_stress_averaged_over_directions_N_per_m": 1.9, "outer_atoms_move_out_from_slab_middle_A": [{"Ni": -0.08, "Ir": -0.1}, {"Mg": -0.17}]}, "ground_state": {"method": "r²SCAN", "program": "dft", "energy_above_hull_meV_per_atom": 15, "magnetic_order": "ferromagnetic", "kind_of_order_is_decided_in_this_method": false}, "notes_on_the_results": {"notes": ["Another cut of this face gives 2.03 J/m², as the mean of its two sides.", "The remaining notes are on the crystal's structure and ground state.", "The magnetic order is undecided, since the lowest states are too close to rank with confidence. DFT often gives a metal weak moments that the real one lacks, so this one's may not be real."]}, "run_times": {"this_property": ["The learned potential PET-OMat, first guess at the structure, which DFT may not use (6 atoms): 10 s on 4 vCPUs (AMD EPYC).", "The learned potential PET-OMat, screening and relaxations of candidate slabs, 3 runs (at most 96 atoms): from 40 s (1 face) to 4.4 min (12 faces) on 16 vCPUs (AMD EPYC), summing to 5.8 min.", "r²SCAN relaxation in a fixed cell, 6 runs (spin-polarised, cell with vacuum): from 52 s (18 atoms, 64 k-points, 4 steps) to 16 min (36 atoms, 40 k-points, 5 steps) on 16 vCPUs, summing to 27 min.", "r²SCAN single point, 14 runs (spin-polarised): from 55 s (6 atoms, 2,508 k-points) to 6.0 min (36 atoms, 84 k-points, cell with vacuum) on 16 vCPUs, summing to 28 min.", "r²SCAN single point, 4 runs (spin-polarised): from 86 s (6 atoms, 2,057 k-points) to 6.3 min (12 atoms, 1,309 k-points) on 4 vCPUs, summing to 14 min.", "Together these used 17 vCPU-hours.", "These runs were for 6 cuts of its faces together."]}}